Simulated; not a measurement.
{"formula": "C4H6ClN3Zn", "space_group": "P2_1/c", "property": "relaxed structure and formation energy", "method": {"name": "r²SCAN+rVV10", "program": "dft", "known_error": "On molecular and organic crystals with hydrogen in our tests, none with a Hubbard U, it put 14 formation energies 0.1 eV per atom below their measured enthalpies, and made volumes 5% too small, on average. Its competing phases and elements may have used one too. Put on one zero, their energies agreed within 0.13 meV per atom in nine of ten, but about one magnetic run in fifty ended in another state."}, "notes": ["The hull is built from a list of measured and predicted phases of these elements, in the same method. Most of those were relaxed by a learned potential and then loosely by DFT, which in a few left the potential's cell as it was.", "The formation energy leaves out zero-point energy, which matters with so much hydrogen.", "An organic compound can lie far above the hull and still keep, since its bonds change only over high barriers.", "The groups are judged by their atoms' distances, and leave out bonds to metals.", "A label such as C1 counts that element's sites, in the structure's order.", "The formation energy is relative to hcp Zn, graphite, N₂ molecules, H₂ molecules and Cl₂ molecules.", "The gap in r²SCAN+rVV10 is typically 20 to 30% too narrow, by our tests."], "structure": {"cell": {"a": 7.356, "b": 9.218, "c": 9.758, "beta": 99.49}, "sites": [["Zn", "4e", 0.1945, 0.0575, 0.139], ["C", "4e", 0.0156, 0.6964, 0.7566], ["C", "4e", 0.1547, 0.6951, 0.8849], ["C", "4e", 0.2158, 0.2507, 0.8985], ["C", "4e", 0.3801, 0.1786, 0.4774], ["N", "4e", 0.0182, 0.6062, 0.6513], ["N", "4e", 0.1289, 0.2112, 0.2703], ["N", "4e", 0.1298, 0.1411, 0.9479], ["H", "4e", 0.2058, 0.6954, 0.4114], ["H", "4e", 0.097, 0.6526, 0.9731], ["H", "4e", 0.2714, 0.6284, 0.8686], ["H", "4e", 0.3432, 0.0788, 0.5266], ["H", "4e", 0.4457, 0.2511, 0.5589], ["H", "4e", 0.477, 0.1516, 0.4081], ["Cl", "4e", 0.4845, 0.5144, 0.6896]], "relaxed_in": "r²SCAN+rVV10", "before_relaxation": {"source": "a measured one from the Crystallography Open Database", "space_group": "P2_1/c", "cell": {"a": 7.63, "b": 9.286, "c": 9.846, "beta": 100.13}, "sites": [["Zn", "4e", 0.19, 0.0576, 0.1405], ["C", "4e", 0.0163, 0.698, 0.7543], ["C", "4e", 0.1561, 0.7017, 0.8804], ["C", "4e", 0.2106, 0.2485, 0.8984], ["C", "4e", 0.3738, 0.1832, 0.476], ["N", "4e", 0.0179, 0.607, 0.6512], ["N", "4e", 0.1248, 0.2114, 0.2715], ["N", "4e", 0.1285, 0.1398, 0.948], ["H", "4e", 0.129, 0.7235, 0.4408], ["H", "4e", 0.1596, 0.6106, 0.927], ["H", "4e", 0.2697, 0.7205, 0.8549], ["H", "4e", 0.3502, 0.0838, 0.4925], ["H", "4e", 0.4088, 0.2318, 0.5626], ["H", "4e", 0.4679, 0.1898, 0.4232], ["Cl", "4e", 0.4703, 0.5131, 0.6915]]}}, "values": {"formation_energy_eV_per_atom": -0.294, "energy_above_hull_meV_per_atom": 124, "cohesive_energy_eV_per_atom": 4.44, "band_gap_eV": 5.07, "gap_is_direct": true, "least_direct_gap_eV": 5.07, "density_g_per_cm3": 2.0, "volume_Å3_per_atom": 10.88, "magnetic_order": "none", "covalent_groups_of_non_metals_per_formula_unit": {"C4H6N3": 1}, "dimensions_of_bonding": 2, "is_polar": false, "nearest_neighbours_Å": {"C–H": 1.09, "C–N": 1.32, "Zn–N": 2.0, "Zn–Cl": 2.21}, "neighbours": {"Zn": "3 N (1 at 2.00, 1 at 2.01 and 1 at 2.02 Å) and 1 Cl at 2.21 Å [ZnN₃Cl tetrahedron, angles 105 to 113°]", "C1 and C3": "2 N at 1.32 to 1.35 Å and 1 C at 1.47 to 1.48 Å", "C2 and C4": "3 H at 1.09 Å and 1 C at 1.47 to 1.48 Å", "N1 and N3": "1 C at 1.32 Å, 1 N at 1.37 Å (C–N–N 107°) and 1 Zn at 2.00 to 2.01 Å", "N2": "2 C at 1.35 Å (105° apart) and 1 Zn at 2.02 Å", "H1, H2, H3, H4, H5 and H6": "1 C at 1.09 Å", "Cl": "1 Zn at 2.21 Å"}, "shortest_distances_of_other_pairs_Å": {"Zn–Zn": 3.76}, "lowest_mixture_of_other_formulas": [{"formula": "Zn2(NH3)2(NH2)3Cl", "space_group": "P2_12_12", "share_of_atoms": 0.444, "formation_energy_eV_per_atom": -0.512, "structure_is_from": "OQMD"}, {"formula": "C", "share_of_atoms": 0.267}, {"formula": "Zn(NH3)2Cl2", "space_group": "Ima2", "share_of_atoms": 0.244, "formation_energy_eV_per_atom": -0.771, "structure_is_by_analogy": true}, {"formula": "N2", "space_group": "P4_2/mnm", "share_of_atoms": 0.044, "formation_energy_eV_per_atom": -0.047, "structure_is_from": "the Materials Project"}], "energy_above_that_mixture_meV_per_atom": 124}, "measured": ["Measured at an unlisted temperature: a = 7.630 Å, b = 9.286 Å, c = 9.846 Å and β = 100.13° (Zhai et al., Crystal Growth & Design, 2006; COD 4511509). The relaxed volume is 5.0% smaller. In the measured cell, the relaxed fractional coordinates put every atom but H within 0.12 Å of its measured place, and every H within 0.87 Å. A measured place of H is often rough, above all where it was found with X-rays, which hardly see H and put it too near the atom that it is bonded to.", "Measured: volume 11.45 Å³/atom (293 K, diffraction)."], "notes_on_the_results": {"notes": ["DFT reaches this structure both by itself and after a learned potential has taken the relaxation's first steps. No distortion of lower symmetry was looked for, except any that an order of spins or orbitals brings, so the crystal may be unstable against one.", "The strongest bonds, judged by their lengths, form layers, and the shortest contact between those is H–H at 2.37 Å. Between atoms other than H it is C–Cl at 3.31 Å.", "No moments survive from a start with parallel spins.", "The band gap is direct, at the zone-boundary point k = (0.5, 0, 0). Here k is in the reciprocal axes of the conventional cell."]}, "run_times": {"relaxation_and_ground_state": ["The learned potential PET-MAD, first guess at the structure, which DFT may not use (60 atoms): 39 s on 4 vCPUs (AMD EPYC).", "r²SCAN+rVV10 single point, 2 runs (60 atoms, 18 k-points, spin-polarised): 14 to 18 s each on 16 vCPUs (AMD EPYC).", "r²SCAN+rVV10 relaxation, 5 runs (60 atoms): from 11 s (16 k-points, 2 steps) to 59 s (18 k-points, 13 steps) on 16 vCPUs, summing to 2.4 min.", "r²SCAN+rVV10 single point with band energies, 2 runs (60 atoms, 16 k-points): 13 s (bands at 17 k-points) and 30 s (bands at 69 k-points) on 16 vCPUs (AMD EPYC).", "Together these used 61 vCPU-minutes."]}}